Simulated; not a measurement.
{"material": "La₂Ni₃ on AlN(0001)", "family": "contacts to nitride semiconductors", "design": {"semiconductor": "AlN", "face": "(0001)", "contact": "La2Ni3"}, "name": "La₂Ni₃ on AlN(0001)", "semiconductor": "AlN", "semiconductor_face": "(0001)", "contact": "La2Ni3", "contact_structure": "relaxed from COD 1540869", "contact_space_group": "Cmce", "spin": "none, so any magnetic order is left out", "terminating_element": null, "segregated_element": null, "method": "Periodic cells of alternating semiconductor and contact, each with two interfaces and its own orientation of the contact, which takes the strain. The learned potential PET-MAD chose each cell's endings and arrangement. Our DFT code then relaxed all but the semiconductor's middle in r²SCAN (PAW, 480 eV). A barrier joins r²SCAN's Fermi level to the bulk's HSE06 band edges through the electrostatic potential in that middle, with spin–orbit coupling in the valence edge. It is the named face's, and the interface energy is the mean of that face's and the opposite one's. The interface energy is against the bulk semiconductor and the strained contact, whose strain energy is the learned potential's, at the chemical potentials given, which are in the middle of any range that is left free, and against the pure element for any added atoms. That with no reservoir has each cell at the potentials that favour it least, of those that the two crystals allow. A relaxation has settled once its forces are under 0.12 eV/Å and the next step promises under 0.03 eV, or once they are under 0.35 eV/Å and two steps have gained under 0.03 eV.", "check_against_measurements": {"summary": "This method failed its comparison with measurements on such contacts. Against published electron barriers of 13 contacts on GaN and AlN, it was 1.16 eV off (root mean square), though studies of n-type and p-type layers differ by more than that among themselves. Within one study, the difference between two contacts was 1.00 eV off, which is worse than the 0.42 eV of predicting none. AlGaN₂, BN, most compounds and interface energies are unchecked. That comparison came before the search was made to favour stoichiometric faces, and a rerun of most of its cases was still worse than predicting none. The calculated gaps of GaN and AlN are 3.15 and 5.61 eV, against a measured 3.43 (Liu et al., MRS Proceedings) and 6.02 (Physical Review B 82, 075208, 2010). So these values are this method's, and aren't known to be a real contact's.", "properties": {}}, "notes": ["with one cell, the barrier is that of the arrangement found, and another search could give a different one", "on this polar face the barrier is rough, as the potential's slope in the semiconductor's middle is followed in a straight line to the face", "every interface is clean and at 0 K; the search lets the outer 3 to 4 Å of each crystal mix, which for a reactive metal can take up most or all of the contact, as that may be only 11 Å thick", "the search is short and can miss the lowest arrangement, and the barriers have no image lowering or band bending", "the k-mesh is shifted to leave out the zone's centre, so states at a band's very edge aren't sampled; a negative barrier means that the Fermi level lies in the band, and its size is rough", "VASP supplied the band edges' small steps from the k-mesh to the true extrema, and the spin–orbit shift", "in choosing the cells, any more or less N than a stoichiometric face has was priced at whichever end of the semiconductor's range of chemical potentials favours it least", "the search could add or remove outer atoms, so the element that meets the contact needn't be the one that usually ends this face"], "electron_barrier_eV": 2.6, "hole_barrier_eV": 3.01, "hse06_band_gap_eV": 5.61, "interface_energy_J_per_m2": 1.21, "interface_energy_with_no_reservoir_J_per_m2": 1.22, "values_are": "means over the cells", "cells_without_a_result": 0, "barrier_standard_error_eV": 0.27, "barrier_standard_error_is": "from the 0.27 eV by which such a contact's cells usually scatter", "chemical_potentials_against_the_elements_eV": {"Al": -1.63, "N": -1.63, "La": -0.34, "Ni": -0.23}, "cells": [{"contact_face": "(010)", "contact_strains_percent": [1.8, -6.1], "area_angstrom2": 75.2, "formula": "Al81La21N81Ni31", "electron_barrier_eV": 2.6, "hole_barrier_eV": 3.01, "interface_energy_J_per_m2": 1.21, "rough_electron_barrier_at_the_opposite_face_eV": 2.7, "k_mesh": [4, 4, 1], "largest_force_eV_per_angstrom": 0.071, "relaxation_settled": true, "thickest_mixed_layer_angstrom": 0.0, "contact_atoms": 52, "contact_atoms_over_3.6_angstrom_from_the_semiconductors": 35, "structure_from_the_learned_potential": {"lattice_angstrom": [[9.318, 0.0, 0.0], [-4.659, 8.069, 0.0], [-0.443, -2.724, 35.687]], "species": ["La", "La", "La", "La", "Ni", "Ni", "Ni", "Ni", "Ni", "Ni", "Ni", "Ni", "Ni", "Ni", "Ni", "La", "La", "La", "La", "La", "Ni", "N", "N", "N", "N", "N", "N", "N", "N", "N", "Al", "Al", "Al", "Al", "Al", "Al", "Al", "Al", "Al", "N", "N", "N", "N", "N", "N", "N", "N", "N", "Al", "Al", "Al", "Al", "Al", "Al", "Al", "Al", "Al", "N", "N", "N", "N", "N", "N", "N", "N", "N", "Al", "Al", "Al", "Al", "Al", "Al", "Al", "Al", "Al", "N", "N", "N", "N", "N", "N", "N", "N", "N", "Al", "Al", "Al", "Al", "Al", "Al", "Al", "Al", "Al", "N", "N", "N", "N", "N", "N", "N", "N", "N", "Al", "Al", "Al", "Al", "Al", "Al", "Al", "Al", "Al", "N", "N", "N", "N", "N", "N", "N", "N", "N", "Al", "Al", "Al", "Al", "Al", "Al", "Al", "Al", "Al", "N", "N", "N", "N", "N", "N", "N", "N", "N", "Al", "Al", "Al", "Al", "Al", "Al", "Al", "Al", "Al", "N", "N", "N", "N", "N", "N", "N", "N", "N", "Al", "Al", "Al", "Al", "Al", "Al", "Al", "Al", "Al", "N", "N", "N", "N", "N", "N", "N", "N", "N", "Al", "Al", "Al", "Al", "Al", "Al", "Al", "Al", "Al", "Ni", "Ni", "Ni", "Ni", "Ni", "Ni", "Ni", "La", "La", "La", "La", "La", "La", "La", "La", "Ni", "Ni", "Ni", "Ni", "Ni", "Ni", "Ni", "Ni", "Ni", "Ni", "Ni", "Ni", "La", "La", "La", "La"], "cartesian_positions_angstrom": [[-4.067, 7.379, -15.929], [4.053, 3.981, -15.826], [-1.745, 3.397, -15.668], [6.354, 0.2, -15.726], [0.067, 5.788, -15.151], [-1.203, 7.799, -15.094], [2.308, 1.737, -14.928], [1.229, 3.788, -14.951], [-0.023, 1.771, -14.394], [4.607, 1.687, -14.261], [-2.184, 5.775, -14.299], [2.354, 5.814, -14.39], [3.51, 7.809, -13.851], [5.951, 3.688, -13.721], [4.758, 5.818, -13.76], [-0.075, 7.082, -12.551], [-0.204, 3.83, -12.391], [1.36, 0.288, -12.367], [6.89, 1.415, -12.286], [3.475, 3.783, -12.239], [-2.927, 5.328, -12.082], [1.549, 2.696, -10.49], [-1.558, 8.037, -10.362], [0.007, 5.388, -10.348], [6.171, 0.02, -10.326], [-1.554, 2.69, -10.3], [0.027, 0.012, -10.314], [4.656, 2.71, -10.278], [3.134, 5.316, -10.277], [-3.094, 5.377, -10.214], [3.114, 7.138, -9.781], [3.11, 1.767, -9.724], [0.009, 1.789, -9.692], [1.568, 4.494, -9.687], [-1.556, 4.492, -9.646], [-3.101, 7.15, -9.624], [-0.009, 7.176, -9.613], [4.686, 4.494, -9.594], [6.158, 1.82, -9.57], [3.099, 7.173, -7.829], [3.096, 1.787, -7.815], [0.007, 1.8, -7.801], [1.544, 4.472, -7.798], [-1.546, 4.482, -7.763], [-3.101, 7.17, -7.754], [-0.004, 7.171, -7.752], [4.67, 4.482, -7.727], [6.209, 1.794, -7.725], [4.645, 8.067, -7.197], [3.1, 5.389, -7.193], [1.554, 2.686, -7.179], [1.568, 8.056, -7.167], [0.005, 5.371, -7.159], [-1.54, 2.691, -7.161], [3.1, 0.008, -7.159], [4.64, 2.688, -7.155], [-3.097, 5.378, -7.143], [-0.004, -0.0, -5.294], [-1.549, 2.689, -5.275], [-3.102, 5.379, -5.262], [3.106, 0.003, -5.274], [1.554, 2.687, -5.286], [0.002, 5.377, -5.274], [6.214, -0.004, -5.278], [4.652, 2.685, -5.27], [3.101, 5.382, -5.29], [3.107, 7.171, -4.678], [6.212, 1.791, -4.679], [4.654, 4.484, -4.681], [-3.11, 7.175, -4.679], [0.001, 1.789, -4.679], [-1.55, 4.481, -4.671], [0.001, 7.172, -4.676], [3.102, 1.793, -4.67], [1.556, 4.482, -4.679], [3.106, 7.173, -2.781], [6.212, 1.793, -2.781], [4.659, 4.483, -2.781], [-3.106, 7.173, -2.781], [0.0, 1.793, -2.781], [-1.553, 4.483, -2.781], [0.0, 7.173, -2.781], [3.106, 1.793, -2.781], [1.553, 4.483, -2.781], [0.0, 0.0, -2.193], [-1.553, 2.69, -2.193], [-3.106, 5.38, -2.193], [3.106, 0.0, -2.193], [1.553, 2.69, -2.193], [0.0, 5.38, -2.193], [6.212, 0.0, -2.193], [4.659, 2.69, -2.193], [3.106, 5.38, -2.193], [0.0, 0.0, -0.294], [-1.553, 2.69, -0.294], [-3.106, 5.38, -0.294], [3.106, 0.0, -0.294], [1.553, 2.69, -0.294], [0.0, 5.38, -0.294], [6.212, 0.0, -0.294], [4.659, 2.69, -0.294], [3.106, 5.38, -0.294], [3.106, 7.173, 0.294], [6.212, 1.793, 0.294], [4.659, 4.483, 0.294], [-3.106, 7.173, 0.294], [0.0, 1.793, 0.294], [-1.553, 4.483, 0.294], [0.0, 7.173, 0.294], [3.106, 1.793, 0.294], [1.553, 4.483, 0.294], [3.106, 7.173, 2.193], [6.212, 1.793, 2.193], [4.659, 4.483, 2.193], [-3.106, 7.173, 2.193], [0.0, 1.793, 2.193], [-1.553, 4.483, 2.193], [0.0, 7.173, 2.193], [3.106, 1.793, 2.193], [1.553, 4.483, 2.193], [0.0, 0.0, 2.781], [-1.553, 2.69, 2.781], [-3.106, 5.38, 2.781], [3.106, 0.0, 2.781], [1.553, 2.69, 2.781], [0.0, 5.38, 2.781], [6.212, 0.0, 2.781], [4.659, 2.69, 2.781], [3.106, 5.38, 2.781], [0.006, -0.001, 4.69], [-1.551, 2.696, 4.69], [-3.098, 5.383, 4.689], [3.106, -0.006, 4.69], [1.557, 2.694, 4.697], [-0.006, 5.384, 4.692], [6.201, -0.006, 4.688], [4.659, 2.686, 4.686], [3.101, 5.38, 4.687], [3.103, 7.178, 5.246], [6.217, 1.789, 5.247], [4.664, 4.487, 5.239], [-3.099, 7.171, 5.276], [0.001, 1.794, 5.253], [-1.55, 4.488, 5.28], [-0.01, 7.168, 5.284], [3.108, 1.781, 5.257], [1.541, 4.493, 5.263], [4.668, 4.489, 7.135], [3.102, 7.183, 7.148], [6.223, 1.786, 7.15], [0.01, 1.798, 7.168], [3.112, 1.771, 7.176], [1.531, 4.506, 7.19], [-3.099, 7.173, 7.208], [-1.548, 4.486, 7.216], [-0.018, 7.167, 7.223], [4.672, 2.696, 7.677], [3.119, 5.388, 7.682], [1.57, 2.7, 7.688], [9.309, 0.002, 7.717], [-1.551, 2.679, 7.73], [1.55, 8.069, 7.731], [6.202, 5.373, 7.764], [-1.559, 8.064, 7.813], [-0.017, 5.39, 7.823], [4.692, 2.701, 9.557], [3.138, 5.395, 9.567], [1.612, 2.724, 9.6], [9.29, 0.025, 9.635], [1.55, 8.068, 9.641], [-1.528, 2.641, 9.656], [6.183, 5.362, 9.697], [3.078, 0.006, 9.832], [-0.025, 5.383, 9.866], [0.08, 1.818, 10.163], [3.086, 7.149, 10.234], [6.186, 1.785, 10.239], [1.628, 4.517, 10.198], [3.178, 1.858, 10.229], [4.625, 4.448, 10.281], [-3.196, 7.142, 10.298], [-1.635, 4.407, 10.332], [0.05, 7.242, 10.445], [1.63, 2.806, 11.937], [6.556, 3.145, 12.284], [4.473, 7.07, 12.285], [3.02, 5.027, 12.258], [4.128, 2.923, 12.336], [5.389, 0.942, 12.554], [2.009, 7.156, 12.562], [0.112, 4.992, 13.021], [2.55, 0.41, 13.082], [8.423, 1.532, 13.289], [6.044, 5.372, 13.307], [3.521, 6.693, 15.056], [5.804, 2.563, 15.116], [0.19, 7.461, 15.21], [2.51, 3.378, 14.736], [0.724, 1.024, 15.738], [-1.604, 5.047, 15.696], [-0.444, 3.044, 15.675], [-2.785, 7.077, 15.775], [0.769, 5.056, 16.425], [3.03, 1.031, 16.544], [7.693, 1.002, 16.575], [5.424, 5.06, 16.584], [1.876, 7.049, 17.478], [4.225, 3.038, 17.311], [5.34, 0.989, 17.527], [3.089, 5.077, 17.295], [7.296, 3.293, 18.045], [4.878, 7.608, 18.11], [1.354, 2.827, 17.992], [-1.198, 6.534, 18.07]]}, "structure_relaxed_in_r2scan": {"lattice_angstrom": [[9.318, 0.0, 0.0], [-4.659, 8.069, 0.0], [-0.374, -2.784, 35.97]], "species": ["La", "La", "La", "La", "Ni", "Ni", "Ni", "Ni", "Ni", "Ni", "Ni", "Ni", "Ni", "Ni", "Ni", "La", "La", "La", "La", "La", "Ni", "N", "N", "N", "N", "N", "N", "N", "N", "N", "Al", "Al", "Al", "Al", "Al", "Al", "Al", "Al", "Al", "N", "N", "N", "N", "N", "N", "N", "N", "N", "Al", "Al", "Al", "Al", "Al", "Al", "Al", "Al", "Al", "N", "N", "N", "N", "N", "N", "N", "N", "N", "Al", "Al", "Al", "Al", "Al", "Al", "Al", "Al", "Al", "N", "N", "N", "N", "N", "N", "N", "N", "N", "Al", "Al", "Al", "Al", "Al", "Al", "Al", "Al", "Al", "N", "N", "N", "N", "N", "N", "N", "N", "N", "Al", "Al", "Al", "Al", "Al", "Al", "Al", "Al", "Al", "N", "N", "N", "N", "N", "N", "N", "N", "N", "Al", "Al", "Al", "Al", "Al", "Al", "Al", "Al", "Al", "N", "N", "N", "N", "N", "N", "N", "N", "N", "Al", "Al", "Al", "Al", "Al", "Al", "Al", "Al", "Al", "N", "N", "N", "N", "N", "N", "N", "N", "N", "Al", "Al", "Al", "Al", "Al", "Al", "Al", "Al", "Al", "N", "N", "N", "N", "N", "N", "N", "N", "N", "Al", "Al", "Al", "Al", "Al", "Al", "Al", "Al", "Al", "Ni", "Ni", "Ni", "Ni", "Ni", "Ni", "Ni", "La", "La", "La", "La", "La", "La", "La", "La", "Ni", "Ni", "Ni", "Ni", "Ni", "Ni", "Ni", "Ni", "Ni", "Ni", "Ni", "Ni", "La", "La", "La", "La"], "cartesian_positions_angstrom": [[-4.026, 7.434, -15.929], [4.025, 4.069, -15.856], [-1.675, 3.438, -15.764], [6.324, 0.244, -15.774], [0.084, 5.805, -15.269], [-1.209, 7.791, -15.154], [2.304, 1.743, -15.136], [1.278, 3.813, -14.929], [0.035, 1.797, -14.358], [4.558, 1.701, -14.32], [-2.169, 5.765, -14.285], [2.334, 5.877, -14.371], [3.506, 7.862, -13.878], [5.906, 3.736, -13.792], [4.763, 5.854, -13.77], [0.117, 7.011, -12.66], [-0.308, 3.85, -12.407], [1.402, 0.254, -12.364], [6.792, 1.469, -12.297], [3.43, 3.812, -12.245], [-2.971, 5.309, -12.069], [1.551, 2.701, -10.439], [-1.568, 8.044, -10.319], [0.005, 5.385, -10.326], [6.179, 0.029, -10.308], [-1.56, 2.689, -10.276], [0.046, 0.01, -10.288], [4.657, 2.712, -10.253], [3.131, 5.317, -10.255], [-3.095, 5.378, -10.186], [3.123, 7.147, -9.795], [3.11, 1.771, -9.72], [0.013, 1.788, -9.696], [1.56, 4.493, -9.684], [-1.555, 4.494, -9.642], [-3.094, 7.152, -9.608], [-0.017, 7.182, -9.64], [4.686, 4.491, -9.595], [6.16, 1.822, -9.56], [3.103, 7.174, -7.818], [3.095, 1.791, -7.792], [0.007, 1.8, -7.785], [1.544, 4.473, -7.778], [-1.546, 4.482, -7.747], [-3.101, 7.17, -7.728], [-0.003, 7.17, -7.753], [4.669, 4.482, -7.713], [6.21, 1.795, -7.708], [4.645, 8.068, -7.199], [3.101, 5.391, -7.199], [1.552, 2.687, -7.178], [1.567, 8.052, -7.177], [0.005, 5.375, -7.166], [-1.538, 2.691, -7.162], [3.105, 0.008, -7.165], [4.639, 2.688, -7.156], [-3.098, 5.378, -7.145], [-0.005, 0.001, -5.285], [-1.549, 2.689, -5.267], [-3.102, 5.378, -5.255], [3.107, 0.003, -5.268], [1.553, 2.688, -5.276], [0.002, 5.379, -5.269], [6.215, -0.006, -5.274], [4.652, 2.686, -5.262], [3.101, 5.383, -5.284], [3.107, 7.171, -4.683], [6.212, 1.79, -4.685], [4.654, 4.485, -4.685], [-3.109, 7.176, -4.684], [0.001, 1.79, -4.682], [-1.549, 4.482, -4.675], [0.002, 7.173, -4.681], [3.103, 1.793, -4.675], [1.556, 4.483, -4.683], [3.106, 7.173, -2.781], [6.212, 1.793, -2.781], [4.659, 4.483, -2.781], [-3.106, 7.173, -2.781], [0.0, 1.793, -2.781], [-1.553, 4.483, -2.781], [0.0, 7.173, -2.781], [3.106, 1.793, -2.781], [1.553, 4.483, -2.781], [0.0, 0.0, -2.193], [-1.553, 2.69, -2.193], [-3.106, 5.38, -2.193], [3.106, 0.0, -2.193], [1.553, 2.69, -2.193], [0.0, 5.38, -2.193], [6.212, 0.0, -2.193], [4.659, 2.69, -2.193], [3.106, 5.38, -2.193], [0.0, 0.0, -0.294], [-1.553, 2.69, -0.294], [-3.106, 5.38, -0.294], [3.106, 0.0, -0.294], [1.553, 2.69, -0.294], [0.0, 5.38, -0.294], [6.212, 0.0, -0.294], [4.659, 2.69, -0.294], [3.106, 5.38, -0.294], [3.106, 7.173, 0.294], [6.212, 1.793, 0.294], [4.659, 4.483, 0.294], [-3.106, 7.173, 0.294], [0.0, 1.793, 0.294], [-1.553, 4.483, 0.294], [0.0, 7.173, 0.294], [3.106, 1.793, 0.294], [1.553, 4.483, 0.294], [3.106, 7.173, 2.193], [6.212, 1.793, 2.193], [4.659, 4.483, 2.193], [-3.106, 7.173, 2.193], [0.0, 1.793, 2.193], [-1.553, 4.483, 2.193], [0.0, 7.173, 2.193], [3.106, 1.793, 2.193], [1.553, 4.483, 2.193], [0.0, 0.0, 2.781], [-1.553, 2.69, 2.781], [-3.106, 5.38, 2.781], [3.106, 0.0, 2.781], [1.553, 2.69, 2.781], [0.0, 5.38, 2.781], [6.212, 0.0, 2.781], [4.659, 2.69, 2.781], [3.106, 5.38, 2.781], [0.002, -0.002, 4.681], [-1.556, 2.696, 4.682], [-3.102, 5.382, 4.685], [3.102, -0.008, 4.683], [1.554, 2.694, 4.685], [-0.01, 5.384, 4.684], [6.199, -0.005, 4.683], [4.657, 2.688, 4.679], [3.099, 5.381, 4.679], [3.1, 7.178, 5.26], [6.212, 1.789, 5.262], [4.66, 4.487, 5.254], [-3.105, 7.171, 5.288], [-0.004, 1.794, 5.259], [-1.553, 4.487, 5.293], [-0.012, 7.168, 5.297], [3.105, 1.781, 5.263], [1.538, 4.493, 5.268], [4.658, 4.488, 7.143], [3.097, 7.183, 7.151], [6.217, 1.786, 7.156], [0.002, 1.796, 7.151], [3.107, 1.771, 7.161], [1.529, 4.504, 7.171], [-3.106, 7.17, 7.204], [-1.554, 4.487, 7.213], [-0.021, 7.164, 7.22], [4.66, 2.692, 7.705], [3.106, 5.388, 7.712], [1.561, 2.697, 7.702], [9.304, 0.008, 7.749], [-1.55, 2.676, 7.76], [1.545, 8.067, 7.765], [6.195, 5.372, 7.792], [-1.565, 8.068, 7.832], [-0.013, 5.382, 7.848], [4.679, 2.694, 9.575], [3.116, 5.401, 9.587], [1.605, 2.718, 9.574], [9.294, 0.036, 9.642], [1.548, 8.066, 9.664], [-1.524, 2.648, 9.661], [6.178, 5.357, 9.708], [3.081, 0.006, 9.8], [-0.012, 5.38, 9.839], [0.098, 1.835, 10.243], [3.098, 7.156, 10.274], [6.186, 1.795, 10.254], [1.622, 4.485, 10.247], [3.151, 1.857, 10.262], [4.604, 4.45, 10.279], [-3.191, 7.152, 10.326], [-1.618, 4.414, 10.357], [0.03, 7.23, 10.44], [1.739, 2.851, 12.119], [6.689, 3.033, 12.345], [4.497, 7.124, 12.326], [3.07, 5.031, 12.329], [4.234, 2.906, 12.381], [5.444, 0.892, 12.598], [2.119, 7.164, 12.702], [0.096, 4.993, 13.106], [2.66, 0.333, 13.121], [8.528, 1.488, 13.421], [6.04, 5.344, 13.276], [3.613, 6.638, 15.178], [5.919, 2.662, 15.215], [0.317, 7.516, 15.296], [2.533, 3.34, 14.839], [0.764, 1.019, 15.894], [-1.508, 5.098, 15.741], [-0.382, 3.058, 15.877], [-2.711, 7.078, 15.807], [0.845, 5.083, 16.595], [3.095, 1.024, 16.662], [7.767, 1.016, 16.758], [5.477, 5.047, 16.688], [1.975, 7.07, 17.644], [4.27, 3.03, 17.452], [5.394, 0.988, 17.706], [3.163, 5.08, 17.501], [7.28, 3.358, 18.162], [4.994, 7.478, 18.195], [1.411, 2.79, 18.132], [-1.051, 6.625, 18.146]]}}], "run_times": ["structure search with the learned potential PET-MAD (214 atoms): 1,341 s on 16 vCPUs (AMD EPYC).", "r²SCAN relaxation in our DFT code (214 atoms): 1,130 s on 16 vCPUs (Intel Xeon).", "r²SCAN single point in our DFT code (214 atoms): 1,657 s on 16 vCPUs (AMD EPYC)."]}